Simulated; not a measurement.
{"formula": "LaCuSnSe3", "space_group": "Pnma", "property": "relaxed structure and formation energy", "method": {"name": "r²SCAN", "program": "dft", "known_error": "On compounds other than oxides and halides in our tests, it missed measured formation enthalpies by 0.06 eV per atom and volumes by 1.6% on average. Its competing phases and elements may have used any of our builds. Put on one zero, their energies agreed within 0.13 meV per atom in nine of ten, but about one magnetic run in fifty ended in another state."}, "notes": ["The values with spin–orbit coupling rest on a further run, with no atom moved. All the others leave it out.", "The hull is built from a list of measured and predicted phases of these elements, in the same method. Most of those were relaxed by a learned potential and then loosely by DFT, which in a few left the potential's cell as it was.", "In our tests the cohesive energies of 22 transition metals missed by 0.4 eV per atom on average, and a compound carries its elements' errors in proportion.", "A label such as Se1 counts that element's sites, in the structure's order.", "The formation energy is relative to double hcp La, fcc Cu, grey Sn and trigonal Se.", "Our list of phases has no other structure of this formula, so none was compared.", "r²SCAN puts Cu's and Ag's filled d levels too high, so such a compound's gap is typically 0.6 to 1.1 eV too narrow, and can close."], "structure": {"cell": {"a": 8.445, "b": 4.279, "c": 16.669}, "sites": [["La", "4c", 0.2384, 0.25, 0.0401], ["Cu", "4c", 0.1231, 0.25, 0.3711], ["Sn", "4c", 0.1023, 0.25, 0.763], ["Se", "4c", 0.0151, 0.25, 0.5988], ["Se", "4c", 0.1886, 0.25, 0.2241], ["Se", "4c", 0.3784, 0.25, 0.435]], "relaxed_in": "r²SCAN", "before_relaxation": {"source": "a calculated one from the Open Quantum Materials Database", "space_group": "Pnma", "cell": {"a": 8.4, "b": 4.277, "c": 16.625}, "sites": [["La", "4c", 0.2443, 0.25, 0.0376], ["Cu", "4c", 0.1239, 0.25, 0.3711], ["Sn", "4c", 0.0899, 0.25, 0.7696], ["Se", "4c", 0.0156, 0.25, 0.5989], ["Se", "4c", 0.1906, 0.25, 0.2234], ["Se", "4c", 0.3833, 0.25, 0.434]]}}, "values": {"formation_energy_eV_per_atom": -1.14, "energy_above_hull_meV_per_atom": 58, "cohesive_energy_eV_per_atom": 4.25, "band_gap_eV": 1.09, "gap_is_direct": true, "least_direct_gap_eV": 1.09, "density_g_per_cm3": 6.15, "volume_Å3_per_atom": 25.1, "magnetic_order": "none", "formation_energy_with_spin_orbit_eV_per_atom": -1.136, "band_gap_with_spin_orbit_eV": 1.05, "least_direct_gap_with_spin_orbit_eV": 1.05, "dimensions_of_bonding": 3, "is_polar": false, "nearest_neighbours_Å": {"Cu–Se": 2.41, "Sn–Se": 2.84, "La–Se": 2.94}, "neighbours": {"La": "7 Se at 2.94 to 3.29 Å", "Cu": "4 Se (1 at 2.41, 2 at 2.49 and 1 at 2.51 Å) [CuSe₄ tetrahedron, angles 104 to 119°]", "Sn": "5 Se (1 at 2.84, 2 at 2.85 and 2 at 3.27 Å) [2 more Se at 3.58 Å]", "Se1": "2 Cu at 2.49 Å (119° apart), 1 Sn at 2.84 Å and 3 La (2 at 3.14 and 1 at 3.29 Å)", "Se2": "1 Cu at 2.51 Å, 4 Sn (2 at 2.85 and 2 at 3.27 Å) and 1 La at 3.10 Å", "Se3": "1 Cu at 2.41 Å and 3 La (2 at 2.94 and 1 at 3.07 Å)"}, "shortest_distances_of_other_pairs_Å": {"La–Cu": 3.57, "Cu–Sn": 3.63}, "lowest_mixture_of_other_formulas": [{"formula": "La3CuSnSe7", "space_group": "P6_3", "share_of_atoms": 0.667, "formation_energy_eV_per_atom": -1.646, "structure_is_from": "the Materials Project"}, {"formula": "SnSe", "space_group": "Pnma", "share_of_atoms": 0.222, "formation_energy_eV_per_atom": -0.455, "structure_is_from": "the Materials Project"}, {"formula": "Cu", "share_of_atoms": 0.111}], "energy_above_that_mixture_meV_per_atom": 58}, "notes_on_the_results": {"notes": ["DFT reaches this structure both by itself and after a learned potential has taken the relaxation's first steps. No distortion of lower symmetry was looked for, except any that an order of spins or orbitals brings, so the crystal may be unstable against one.", "Through its 7 Se, La shares edges with 6 La, 3 Cu and 2 Sn, and corners with 4 Cu and 3 Sn. Through its 4 Se, Cu shares edges with 3 La and 2 Sn, and corners with 4 La, 2 Cu (Cu–Se–Cu 119°) and 2 Sn. Through its 5 Se, Sn shares edges with 2 La, 2 Cu and 4 Sn, and corners with 3 La, 2 Cu and 4 Sn (Sn–Se–Sn 161°).", "No moments survive from a start with parallel spins.", "The band gap is direct, at Γ."]}, "run_times": {"relaxation_and_ground_state": ["The learned potential PET-MAD, first guess at the structure, which DFT may not use (24 atoms): 17 s on 4 vCPUs (Intel Xeon).", "r²SCAN single point, 3 runs (24 atoms): from 15 s (12 k-points) to 34 s (16 k-points, spin-polarised) on 4 vCPUs (Intel Xeon), summing to 82 s.", "r²SCAN single point (24 atoms, 72 k-points): 25 s on 16 vCPUs (Intel Xeon).", "r²SCAN relaxation (24 atoms, 16 k-points, 6 steps): 26 s on 16 vCPUs (Intel Xeon).", "r²SCAN relaxation (24 atoms, 12 k-points, 5 steps): 42 s on 4 vCPUs (Intel Xeon).", "r²SCAN single point with band energies (24 atoms, 16 k-points, bands at 42 k-points): 12 s on 16 vCPUs (AMD EPYC).", "r²SCAN single point with band energies (24 atoms, 16 k-points, bands at 5 k-points): 34 s on 4 vCPUs (Intel Xeon).", "r²SCAN+SOC single point with band energies, 2 runs (24 atoms, 12 k-points, bands at 12 k-points): 64 to 79 s each on 16 vCPUs (Intel Xeon).", "Together these used 67 vCPU-minutes."]}}